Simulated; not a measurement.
{"formula": "CaMg2F6", "space_group": "C2/m", "property": "large polarons", "method": {"name": "r²SCAN, by Fröhlich's model and Feynman's solution of it, from the band masses, the Born charges and the vibrations at Γ", "program": "dft", "known_error": "In our tests on six simple semiconductors and halides, the electrons' coupling lay within 20% of the value that follows from measurements in five (listed by Devreese, arXiv:cond-mat/0004497) and was half of it in CuCl (whose measured phonon we took from memory), and holes, edges of d or f bands and compounds of Pb, Bi or Po weren't tested."}, "notes": ["Masses are in electron masses, at the polar phonons' energy from each band edge, and α is the Fröhlich coupling. The model leaves out short-range forces, which can trap a carrier whatever its α.", "Here k is in the reciprocal vectors of the cell that is given.", "The remaining notes are on the crystal's structure and ground state.", "The gap of a halide in r²SCAN is typically 25 to 35% too narrow, by our tests."], "caution": "Some of these results are doubtful; see the notes after them.", "values": {"electron_frohlich_coupling": 4.38, "electron_polaron_binding_meV": 253, "electron_polaron_mass_m_e": 1.7, "hole_frohlich_coupling": null, "hole_polaron_binding_meV": null, "hole_polaron_mass_m_e": null, "mean_longitudinal_polar_phonon_meV": 54}, "structure": {"cell": {"a": 9.929, "b": 3.816, "c": 7.023, "beta": 118.04}, "sites": [["Ca", "2a", 0, 0, 0], ["Mg", "4i", 0.1732, 0, 0.5976], ["F", "4i", 0.0158, 0, 0.69], ["F", "4i", 0.2926, 0, 0.4208], ["F", "4i", 0.3482, 0, 0.8833]], "relaxed_in": "r²SCAN", "starting_structure": "a calculated one from the Alexandria database"}, "ground_state": {"method": "r²SCAN", "program": "dft", "energy_above_hull_meV_per_atom": 41, "magnetic_order": "none"}, "notes_on_the_results": {"notes": ["ε∞ is 1.93 and ε₀ is 6.05, and 1/ε∞ − 1/ε₀, as a mean over directions, is 0.349. The longitudinal polar modes that screen most lie between 26 and 76 meV.", "Electrons, at Γ: the conductivity mass is 0.59, and α uses ⟨√m⟩² = 0.59. Summed over the polar modes, α is 4.38, and with a mean phonon of 54 meV the length √(ħ/2mω) is 10.9 Å. The polaron is bound by 253 meV, and its mass is 1.7.", "Holes, at a point near k = (0.31, 0, −0.56): the conductivity mass is 10, and α uses ⟨√m⟩² = 12. Summed over the polar modes, α is 19.65, and with a mean phonon of 55 meV the length √(ħ/2mω) is 2.4 Å. The polaron is bound by 2390 meV, and its mass is 70000. With the band's anisotropy, the coupling is taken to add to the polaron's mass as α = 24.86 would in a round band. By direction and band, the masses run from about 4.9 to 29 or more, so one mass stands for them only roughly. The polaron's binding and mass are unsure, since so strongly coupled a carrier may well trap itself and hop, which a large polaron's model doesn't describe. None of these numbers for the holes counts as a value, since in r²SCAN another valley at the zone-boundary point k = (0.5, 0.5, −0.5), or a flat stretch of the band, lies within 0.05 eV of their edge, and the model leaves that out."]}, "run_times": {"this_property": ["r²SCAN DFPT Γ-point phonons, permittivity and Born charges with their ground state (9 atoms, 100 k-points, further k-points of its own for the field's response): 30 s on 4 vCPUs (Intel Xeon 6975P-C).", "r²SCAN single point with band energies, 5 runs (9 atoms, 100 k-points): from 7 s (bands at 1 k-point) to 17 s (bands at 105 k-points) on 4 vCPUs (Intel Xeon), summing to 50 s.", "r²SCAN single point with band energies (9 atoms, 100 k-points, bands at 197 k-points): 4 s on 16 vCPUs (AMD EPYC).", "Together these used 6.4 vCPU-minutes."]}}